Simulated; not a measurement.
{"formula": "EuZn", "space_group": "Pm-3m", "property": "plasma frequency and Fermi velocity", "method": {"name": "r²SCAN", "program": "The DFT code and BoltzTraP2 26.3.1", "known_error": "In our tests on 28 metals, its plasma frequencies missed the measured ones by 13% in the median and were mostly too high, most of all in the magnets Fe and FeSn, at 1.7 and 2.6 times the measured."}, "notes": ["BoltzTraP2 interpolated the bands from 476 irreducible k-points. The sums over the Fermi surface are at 300 K, without spin–orbit coupling, averaged over magnetic domains. The plasma frequency is Drude's, unscreened. All electrons are taken to have one mean free path λ, which isn't calculated. Correlations that make electrons heavier are left out.", "These are the figures of the magnetic order that is given, and can change much with that order.", "The remaining notes are on the crystal's structure and ground state.", "r²SCAN puts Eu's filled 4f levels too high, which narrows the gap of a compound of divalent Eu or closes it, and its volume can be 5% too small.", "r²SCAN can choose the wrong magnetic order in a metal."], "caution": "The crystal's structure or ground state is in some doubt; see the notes after the results.", "values": {"plasma_frequency_eV": 3.87, "rms_fermi_velocity_1e5_m_per_s": 4.59, "resistivity_times_mean_free_path_1e-16_ohm_m2": 16.0}, "structure": {"cell": {"a": 3.719}, "sites": [["Eu", "1a", 0, 0, 0], ["Zn", "1b", 0.5, 0.5, 0.5]], "relaxed_in": "r²SCAN", "starting_structure": "a measured one from the Crystallography Open Database"}, "ground_state": {"method": "r²SCAN", "program": "dft", "energy_above_hull_meV_per_atom": 0, "magnetic_order": "antiferromagnetic"}, "notes_on_the_results": {"notes": ["The remaining notes are on the crystal's structure and ground state.", "Its volume ends 7% smaller than in the measured structure from which it began, which is beyond the usual error.", "Learned potentials relaxed some other structures of this formula and put them higher, and DFT didn't calculate them, so one may still be lower.", "In its magnetic order, a distortion strains the crystal by up to 0.9%, which is averaged out in the structure that is given."]}, "run_times": {"this_property": ["r²SCAN single point with band energies, 5 runs (4 atoms, 1,944 k-points, spin-polarised): from 10 s (bands at 80 k-points) to 17 s (bands at 476 k-points) on 16 vCPUs (AMD EPYC), summing to 65 s.", "BoltzTraP2, band interpolation and Boltzmann transport, 3 runs (4 atoms, 18 bands): from 14 s (80 irreducible k-points) to 17 s (476 irreducible k-points) on 4 vCPUs (AMD EPYC), summing to 45 s.", "Together these used 20 vCPU-minutes."]}}